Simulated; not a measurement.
{"formula": "Sc6TiSe8", "space_group": "Fm-3m", "property": "Bader charges", "method": {"name": "r²SCAN, with Bader's analysis of the density", "program": "our DFT code", "known_error": "In our tests on over 100 crystals, our DFT code's and VASP's mean charges of an element differed by 0.01 e in the median, and by about 0.3 e at most, in perchlorates, where our DFT code's match a calculation with all the electrons."}, "notes": ["Sites are numbered by element in the order of the structure's list, and are given only where an element's atoms differ by 0.05 e or more.", "A Bader charge is not an oxidation state: in a salt it's usually smaller, and in an alloy it also counts how the atoms share the space.", "Our own script averages the atoms' charges, and gives any maximum of the density on a bond between two like atoms of a non-metal or metalloid to those atoms.", "Electrons between the atoms, as in an electride, count as an atom's unless the density has a maximum there.", "The remaining notes are on the crystal's structure and ground state.", "Without a U, r²SCAN can turn an insulating sulfide or selenide with moments into a metal, as r²SCAN did GaV₄S₈ in our tests, though most such metals had no gap in HSE06 either.", "r²SCAN can give a metal moments that are too large, or that the real one lacks, and can choose the wrong order."], "structure": {"cell": {"a": 10.839}, "sites": [["Sc", "24d", 0, 0.25, 0.25], ["Ti", "4a", 0, 0, 0], ["Se", "8c", 0.25, 0.25, 0.25], ["Se", "24e", 0.2497, 0, 0]], "relaxed_in": "r²SCAN", "starting_structure": "a calculated one from the Alexandria database"}, "values": {"mean_charges_e": {"Sc": 1.66, "Ti": 1.39, "Se": -1.42}, "charges_of_unlike_sites_e": {"Se1": -1.52, "Se2": -1.38}, "mean_basin_volumes_Å3": {"Sc": 11.2, "Ti": 11.9, "Se": 29.9}}, "ground_state": {"method": "r²SCAN", "program": "our DFT code", "energy_above_hull_meV_per_atom": 31, "magnetic_order": "antiferromagnetic"}, "run_times": {"this_property": ["Our DFT code, r²SCAN single point with Bader charges (30 atoms, 150 k-points, spin-polarised): 2.8 min on 16 vCPUs (Intel Xeon)."]}}